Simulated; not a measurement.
{"formula": "Sc3P2Se", "space_group": "P-3m1", "property": "electric field gradients and quadrupole couplings", "method": {"name": "r²SCAN", "program": "dft", "known_error": "In our tests on 74 crystals, 83 quadrupole couplings of various elements lay typically 10% from the measured ones, and within 25% four times in five, though small ones can be far off."}, "notes": ["The gradients are for atoms at rest. Vzz is the tensor's principal value of largest size. A coupling is the size of eQVzz/h, for the isotope's tabulated quadrupole moment Q (Stone, IAEA, INDC(NDS)-0833, 2021). A site's number counts its element's sites in the structure's order."], "caution": "Some of these results are doubtful; see the notes after them.", "values": {"sites": {"Sc1": {"Vzz_1e21_V_per_m2": -0.08, "asymmetry": 0.0, "Vzz_axis": "along c", "isotope": "45Sc", "quadrupole_coupling_size_MHz": 0.427, "highest_NQR_line_MHz": 0.092}, "Sc2": {"Vzz_1e21_V_per_m2": 0.44, "asymmetry": 0.0, "Vzz_axis": "along c", "isotope": "45Sc", "quadrupole_coupling_size_MHz": 2.36, "highest_NQR_line_MHz": 0.507}, "P": {"Vzz_1e21_V_per_m2": 0.3, "asymmetry": 0.0}, "Se": {"Vzz_1e21_V_per_m2": 1.38, "asymmetry": 0.0}}}, "structure": {"cell": {"a": 3.785, "c": 9.351}, "sites": [["Sc", "1a", 0, 0, 0], ["Sc", "2d", "1/3", "2/3", 0.3127], ["P", "2d", "1/3", "2/3", 0.8364], ["Se", "1b", 0, 0, 0.5]], "relaxed_in": "r²SCAN", "starting_structure": "a calculated one from the Open Quantum Materials Database"}, "ground_state": {"method": "r²SCAN", "program": "dft", "energy_above_hull_meV_per_atom": 9, "magnetic_order": "none"}, "notes_on_the_results": {"notes": ["At P and Se, a coarser mesh of k-points may change the gradient by up to a quarter, or by 0.04 × 10²¹ V/m² where it is small.", "The remaining notes are on the crystal's structure and ground state.", "The crystal lies 9 meV per atom above another structure of this formula, one built by analogy with a form of Sc₃P₂Te, in space group P6_3/mmc."]}, "run_times": {"this_property": ["r²SCAN single point with electric field gradients (6 atoms, 3,888 k-points): 11 s on 16 vCPUs (AMD EPYC).", "r²SCAN single point with electric field gradients (6 atoms, 2,023 k-points): 18 s on 4 vCPUs (AMD EPYC).", "Together these used 4.1 vCPU-minutes."]}}